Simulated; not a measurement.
{"formula": "NaSrCrF6", "space_group": "P2_1/c", "property": "effective masses", "method": {"name": "r²SCAN+U without spin–orbit coupling or phonons, as the bare bands' conductivity masses, averaged over each edge's carriers at 300 K", "program": "The DFT code and BoltzTraP2 26.3.1"}, "notes": ["A carrier's mass is the harmonic mean over directions.", "The distance to the next band is the least at one k-point, among the states within 0.1 eV of the edge.", "A density-of-states mass is that of one band with both spins which would hold as many carriers.", "The moments are held in their order, which a real crystal may have lost at 300 K. Another order, even of nearly the same energy, can halve or double a heavy mass.", "Values are capped at 50 mₑ. A heavier mass is only rough, and the interpolation's noise can make it far too light.", "These masses can depend strongly on the U, and with the same U two codes differed by a quarter in one of our tests. Real carriers in such a crystal may hop as small polarons, which are left out.", "Coordinates of k are in the reciprocal axes of the conventional cell.", "The remaining notes are on the crystal's structure and ground state.", "In our tests on five chlorides and bromides, the gap in r²SCAN with a U was up to 1.5 eV too narrow. We have tested no fluoride, whose gap may be several eV too narrow.", "r²SCAN+U can choose the wrong magnetic order, or give one to a crystal that really has none."], "caution": "Some of these results are doubtful; see the notes after them.", "values": {"electron_mass_mₑ": 8.7, "electron_masses_by_direction_mₑ": {"at 16° from a": 4.3, "at 16° from the normal to the ab plane": 13, "along b": 27}, "electron_density_of_states_mass_mₑ": 4.5, "effective_density_of_conduction_states_at_300_K_per_cm3": 2.4e+20, "conduction_bottom_at": "zone-boundary point k = (0.5, 0, 0)", "distance_to_the_next_conduction_band_of_its_spin_eV": 0.0, "distance_to_the_conduction_bottom_of_the_other_spin_eV": 0.82, "hole_mass_mₑ": 48, "hole_masses_by_direction_mₑ": {"at 9° from [101]": 42, "along b": 46, "at 21° from [10−1]": "over 50"}, "hole_density_of_states_mass_mₑ": 17, "effective_density_of_valence_states_at_300_K_per_cm3": 1.8e+21, "valence_top_at": "Γ", "distance_to_the_next_valence_band_of_its_spin_eV": 0.0, "distance_to_the_valence_top_of_the_other_spin_eV": 2.32}, "structure": {"cell": {"a": 5.566, "b": 9.248, "c": 9.6, "beta": 93.34}, "sites": [["Na", "4e", 0.2232, 0.0458, 0.3956], ["Sr", "4e", 0.2648, 0.6728, 0.5106], ["Cr", "4e", 0.2679, 0.0801, 0.7353], ["F", "4e", 0.0326, 0.0225, 0.8621], ["F", "4e", 0.0232, 0.1802, 0.6283], ["F", "4e", 0.1832, 0.5879, 0.124], ["F", "4e", 0.3554, 0.2384, 0.8516], ["F", "4e", 0.4976, 0.6297, 0.8939], ["F", "4e", 0.4946, 0.0257, 0.1517]], "relaxed_in": "r²SCAN+U (U = 1 eV on Cr)", "starting_structure": "a measured one from the Crystallography Open Database"}, "ground_state": {"method": "r²SCAN+U", "program": "dft", "energy_above_hull_meV_per_atom": 0, "magnetic_order": "ferromagnetic", "kind_of_order_is_decided_in_this_method": false}, "notes_on_the_results": {"notes": ["Holes, whose edge lies at Γ: 41.6 mₑ at 9° from [101], 46.0 along b and 62 at 21° from [10−1], with a harmonic mean of 48.4. Their density-of-states mass, that of one band with both spins which would hold as many carriers as all their valleys do, is 17.2 mₑ. At the edge's own wavevector, the next band of its spin lies 0.04 eV lower. Among the states within 0.1 eV of the edge, that vertical distance falls to zero. The other spin's edge lies about 2.32 eV lower.", "A check of the slopes at some points suggests that the interpolation makes the holes about 12% too heavy.", "The remaining notes are on the crystal's structure and ground state.", "The magnetic order is undecided, since the lowest states are too close to rank with confidence.", "The gap depends on the order: in r²SCAN+U and on the same k-points, another state, with opposed spins and no net moment, has a gap that is 0.08 eV wider."], "on_the_method": {"known_error": "We have no test on magnets or on bands as narrow as its electrons' and holes', whose masses depend strongly on the functional and the U, and whose real carriers often hop as small polarons."}}, "run_times": {"this_property": ["r²SCAN+U single point with band energies, 6 runs (36 atoms, 90 k-points, spin-polarised): from 51 s (bands at 42 k-points) to 2.3 min (bands at 135 k-points) on 16 vCPUs (AMD EPYC), summing to 11 min.", "BoltzTraP2, band interpolation and Boltzmann transport (36 atoms, 20 bands, 137 irreducible k-points): 7 s on 4 vCPUs (AMD EPYC).", "Together these used 3.0 vCPU-hours."]}}